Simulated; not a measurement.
{"formula": "Ag2Ti4O9", "space_group": "C2/m", "property": "point defect", "of": {"defect": "Al on Ti's site", "site": ["Ti", "4i", 0.3017, 0, 0.6086]}, "method": {"name": "r²SCAN supercell at one k-point, searched from several starting structures in PBEsol, relaxed in VASP, given its energies by single points in our DFT code, corrected for its size, and set against HSE06's band edges", "program": "VASP 6.6.1 for the supercells' structures, with our DFT code for their energies, our DFT code for the band edges and the permittivity, and pydefect 0.10.1 for the correction", "known_error": "Twenty-four acceptors' levels were 0.26 eV from measured ones on average, and mostly too deep, and localised holes were up to 0.8 eV too deep; formation energies were 0.5 eV off for Schottky and Frenkel pairs, nearly all in halides, and a like calculation of neutral oxygen vacancies was 0.8 eV off. All those tests but the oxygen vacancies' had VASP's energies for the supercells, and not our DFT code's. The cells weren't relaxed again in our DFT code, which would usually change the energies only slightly. A capture's relaxation and emission peak are more sensitive to that."}, "notes": ["Only the nearest neighbours are listed, so longer bonds may be left out. In such a compound of Ti, HSE06's gap may be too wide as well as too narrow, and the levels' depths err with it. The edges' error also passes into the formation energies of charged states, and of those with a shallow or localised carrier.", "The remaining notes are on the crystal's structure and ground state.", "r²SCAN puts Cu's and Ag's filled d levels too high, so such a compound's gap is typically 0.8 to 1.5 eV too narrow, and can close."], "caution": "Some of these results are doubtful; see the notes after them.", "values": {"host_band_gap_eV": 3.17, "stable_charges": [0, -1], "further_charges_may_be_stable": true, "transition_levels": [{"charges": "0/-1", "above_valence_band_eV": 0.75, "below_conduction_band_eV": 2.42, "kind": "hole localised at the defect"}], "formation_energy_with_fermi_level_at_valence_band_top_eV": {"0": 0.51, "-1": 1.26}, "formation_energy_with_fermi_level_in_mid_gap_eV": -0.33, "growth_for_these_energies": {"chemical_potentials_from_elements_at_0_K_eV": {"Al": -8.05, "Ti": -9.37}, "in_equilibrium_with": ["the phases into which the crystal would decompose, in its place", "solid TiO₂ from the Materials Project", "solid Ag₃O from the Materials Project", "solid AgAlO₂ from the Materials Project"]}, "unpaired_electrons": {"0": 1, "-1": 0}, "capture_of_a_carrier": {"charge_before": 0, "captures": "electron", "zero_phonon_line_eV": 2.42, "relaxation_energy_eV": 0.68, "mean_phonon_energy_meV": 64, "huang_rhys_factor": 10.6, "classical_barrier_to_nonradiative_capture_eV": 1.13, "emission_peak_if_radiative_eV": 1.75, "emission_width_at_300_K_eV": 0.53}}, "structure": {"cell": {"a": 17.57, "b": 3.721, "c": 12.132, "beta": 110.14}, "sites": [["Ag", "4i", 0.0187, 0, 0.3801], ["Ag", "4i", 0.0597, 0, 0.1585], ["Ti", "4i", 0.2564, 0, 0.8363], ["Ti", "4i", 0.3017, 0, 0.6086], ["Ti", "4i", 0.3454, 0, 0.3821], ["Ti", "4i", 0.3853, 0, 0.1445], ["O", "4i", 0.1439, 0, 0.8436], ["O", "4i", 0.1873, 0, 0.6332], ["O", "4i", 0.229, 0, 0.4209], ["O", "4i", 0.2709, 0, 0.2057], ["O", "4i", 0.3188, 0, 0.9817], ["O", "4i", 0.3437, 0, 0.7665], ["O", "4i", 0.3881, 0, 0.5509], ["O", "4i", 0.4306, 0, 0.3354], ["O", "4i", 0.4813, 0, 0.1366]], "relaxed_in": "r²SCAN", "starting_structure": "a calculated one from the Materials Cloud three-dimensional crystals database, as copied in the data set Massive Atomic Diversity"}, "ground_state": {"method": "r²SCAN", "program": "our DFT code", "energy_above_hull_meV_per_atom": 20, "magnetic_order": "none"}, "notes_on_the_results": {"notes": ["Charges from +1 to −1 were calculated, in a supercell of 90 atoms whose images lie 10.4 Å apart. There, at one mean-value k-point, away from Γ, VASP relaxed eight defect structures with PBEsol, and then, with r²SCAN, the best at each charge that the defect held. A relaxation stops, often at its first step in the second functional, once it is predicted to gain under 4 meV more in the first or 8 meV in the second, and that gain is counted. One that runs out of steps may have up to 50 meV left. The size correction (after Kumagai and Oba) uses a static permittivity of 14 to 24 by axis. Of three sites it is on the one that is lowest at a charge of −1, by 0.11 and 1.01 eV in PBEsol. Its other charges were started only there, and on another site its levels may differ. Of the four sites that Ti has, only three were calculated.", "Aligned by the mean electrostatic potential, HSE06's valence-band top lies 0.68 eV below r²SCAN's, and its conduction-band bottom 0.56 eV above r²SCAN's, whose gap is 1.93 eV with the supercell's settings. Unless it is said below, a deep level stays put while those edges move, so its depth changes by that edge's shift.", "The formation energies and levels are from single points in our DFT code with r²SCAN, at the same k-point, on the structures that VASP relaxed: the perfect cell's and the defect's at charges of 0 and −1, and also as the trapped hole distorts it. The elements' energies are our DFT code's too, as the chemical potentials are. The structures, the spins, the orbitals that decide which states count and the relaxation that follows a capture are VASP's. So are r²SCAN's own gap and band edges above, and the energy by which the perfect crystal traps a carrier, which therefore compares only roughly with the energies here. Any other structure's energy is VASP's, plus the two codes' difference at the nearest of those charges.", "At the level (0/−1) the hole is localised on a single Ag (one with 4 O neighbours). Its energy is taken from the orbital that it empties, in the distorted cell with that orbital filled, since r²SCAN would spread it out, and moves with the valence-band top from r²SCAN to HSE06. It isn't known whether the defect can turn positive, since no starting structure put a second hole into the first one's distortion.", "At a charge of −1, it has 6 O at 1.82 to 2.03 Å, where Ti had 6 O at 1.80 to 2.19 Å. At a charge of 0 the defect has the localised hole. 57% of its orbital is on one Ag, with 13% in all on two O nearby. The Ag's 4 bonds to O, of 2.29 to 2.46 Å, shorten by between 0.12 and 0.19 Å.", "By these energies the crystal can't form from O₂ at 1000 K and 1 bar (−1.10 eV for O), so, of the growths that its competing phases allow, the one that needs the least of that gas is taken, whether or not it is the best. These energies put the crystal 20 meV per atom above its competing phases of other formulas, which is within the functional's error, so it is taken as level with them, which narrows the chemical potentials' range or fixes them.", "At a charge of 0 the defect can capture an electron from the conduction-band bottom, which frees 2.42 eV. The atoms then move, by 3.4 amu^½ Å in mass-weighted distance, and give 0.68 eV to phonons, so the emission peaks at 1.75 eV. Of that relaxation, 0.22 eV is the correction for the cell's size, mostly for the ions' polarisation beyond it. The motion and its forces are only those within the cell. By the forces that set off that motion, the phonons' mean energy is 64 meV, and so the Huang–Rhys factor is 11. That makes the band 0.49 eV wide at half its height in the cold, and 0.53 eV at 300 K. The two states' parabolas cross 1.1 eV up, which is the classical barrier to capture without light. Any error in HSE06's gap passes into these energies. Stiff modes rule the phonons' mean energy, so the Huang–Rhys factor is a lower bound. The electron is taken from its band's edge, though by this method it first traps itself in this crystal, by 0.26 eV, which would lower the zero-phonon line by as much. In our tests in GaN, this method's emission peaks were 0.15 to 0.9 eV too low.", "By this method a hole also traps itself in the perfect crystal, by 0.45 eV, so no more than the rest of its depth binds it to the defect.", "With the Fermi level less than 1.92 eV below the conduction-band bottom its energy is below zero, so it would form until it had pushed the Fermi level back."]}, "run_times": {"this_property": ["Our DFT code, r²SCAN single point, 5 runs: from 19 s (30 atoms, 36 k-points) to 3.4 min (90 atoms, 1 k-point, spin-polarised) on 4 vCPUs (Intel Xeon), summing to 11 min.", "Our DFT code, HSE06 single point with band energies (30 atoms, 36 k-points, bands at 2 k-points): 6.9 min on 16 vCPUs (Intel Xeon).", "Our DFT code, r²SCAN single point with band energies (30 atoms, 60 k-points, bands at 4 k-points): 11 s on 16 vCPUs (Intel Xeon).", "Our DFT code, r²SCAN single point with band energies (30 atoms, 60 k-points, bands at 13 k-points): 1.8 min on 4 vCPUs (Intel Xeon).", "Our DFT code, r²SCAN DFPT Γ-point phonons, permittivity and Born charges with their ground state (30 atoms, 60 k-points, 80-point k-mesh for the field's response in a reduced basis): 2.3 h on 16 vCPUs (AMD EPYC).", "pydefect, finite-size charge corrections, 17 runs: 2 to 4 s each on 4 vCPUs, summing to 42 s.", "Its runs, timed or not, include those on the perfect crystal, and any on an element, but not those behind its hull of competing phases."]}}